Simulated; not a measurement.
{"formula": "CaLaNi4Si2", "space_group": "P-6m2", "property": "optical response and colour of a metal", "method": {"name": "r²SCAN", "program": "dft", "known_error": "In our tests on 21 metals, its reflectance near 633 nm missed the measured one by 4 percentage points in the median, but by 19 to 28 in copper, TiN and AuAl₂, and in an earlier test by 38 in VN."}, "notes": ["The spectrum is that of independent particles, without local fields or spin–orbit coupling. The free electrons' damping isn't calculated, but taken as 0.1 eV. The transitions between bands are smeared by 0.1 eV, and their lifetimes, which would smooth peaks and dips, are left out.", "A reflectance is a flat surface's at normal incidence, and the colour is that of its mirror reflection in daylight. They and ε are means over polarisations. The film is free-standing and has that mean ε, and the sunlight is AM1.5G. The sphere is far smaller than the wavelength, and a value for a range is a mean over photon energy.", "r²SCAN misplaces the f levels of La, so the transitions from or to them are unreliable.", "The lowest plasmon is taken as the first energy at which ε₁ rises through zero with an ε₂ under 2, or under 5 if that zero is sharp. The strongest peak of energy loss can lie far higher. Over 8 eV ε₁ often grazes zero, so the plasmon can be many eV wide, and another zero could have counted. Its energy hasn't been tested against measurement."], "structure": {"cell": {"a": 3.988, "c": 9.92}, "sites": [["Ca", "1a", 0, 0, 0], ["La", "1d", "1/3", "2/3", 0.5], ["Ni", "2g", 0, 0, 0.2882], ["Ni", "2h", "1/3", "2/3", 0.2067], ["Si", "2i", "2/3", "1/3", 0.2454]], "relaxed_in": "r²SCAN", "starting_structure": "a calculated one from the Open Quantum Materials Database"}, "values": {"unscreened_plasma_energy_of_free_electrons_eV": 5.21, "least_unscreened_plasma_energy_over_polarisations_eV": 1.96, "polarisation_of_plasmon_and_onset": "across c", "lowest_plasmon_eV": 13.63, "interband_onset_eV": null, "reflectance_percent": {"450 nm": 43, "550 nm": 48, "633 nm": 50, "650 nm": 52}, "permittivity_at_633_nm": {"ε1": -2.4, "ε2": 11}, "interband_ε2": {"0.5 eV": 34, "0.75 eV": 32, "1 eV": 19, "1.25 eV": 17, "1.5 eV": 14, "2 eV": 11, "3 eV": 9.1, "5 eV": 6.1}, "plasmonic_quality_−ε1/ε2_at_633_nm": 0.21, "colour_CIELAB": {"L*": 75, "a*": -2, "b*": 4, "C*": 5}, "sunlight_absorbed_by_an_opaque_piece_percent": 40, "daylight_through_a_10_nm_film_percent": 36, "width_of_hyperbolic_range_eV": 0.21, "absorption_of_a_small_sphere_in_water_um2_per_um3": {"400 to 700 nm": 24, "700 to 1350 nm": 6.2}, "mean_interband_ε2_from_800_to_2500_nm": 22}, "ground_state": {"method": "r²SCAN", "program": "dft", "energy_above_hull_meV_per_atom": 10, "magnetic_order": "none"}, "notes_on_the_results": {"notes": ["The free electrons' plasma energy is 5.21 eV (6.2 across c and 2.0 along c). The plasmon is given for light polarised across c, where the crystal conducts best. That polarisation's ε₁ first rises through zero at 4.13 eV, but with an ε₂ of 5.4 that is too damped to count as a plasmon. The lowest zero that is sharp, or has little loss, is the plasmon at 13.63 eV.", "For light polarised across c, the ε₂ of the transitions between bands is already over 1 at 0.3 eV, the lowest energy that is looked at, so no onset is given. A clear window, in which it stays under 1 just above the plasmon, is looked for only where the plasmon lies under 5 eV.", "At 633 nm, depending on the polarisation, it reflects 51% across c and 47% along c, a contrast of 5 points by the unrounded values.", "The absorption of a small sphere of it in water has no strong, clear peak between 0.5 and 5 eV, but rises to 63 μm² per μm³ by 5 eV. The sphere's plasmon needs ε₁ near −3.5 and a small ε₂.", "From 0.77 eV to 0.98 eV the crystal is hyperbolic: ε₁ is negative for one polarisation and positive for another, and in both larger in size than ε₂. The loss matters least at 0.88 eV, where ε is −56 + 35i across c and 22 + 17i along c. Its lower end is set by the positive ε₁, and just beyond it ε is 15 + 16i along c. Its upper end is set by the positive ε₁, and just beyond it ε is 25 + 26i along c."]}, "run_times": {"this_property": ["r²SCAN single point with independent-particle optics (8 atoms, 605 k-points, 130 bands, k·p interpolation between the k-points): 1.7 min on 4 vCPUs (AMD EPYC)."]}}